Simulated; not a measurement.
{"formula": "Ba5Ga5Sn", "space_group": "P-6m2", "property": "surface energy and work function", "of": {"face": "(1 0 -1 0)", "terminations": ["half a plane of Ba, with 2 Ga at 0.77 Å beneath it as cut", "half a plane of Ba, with Ga at 1.54 Å beneath it as cut"]}, "method": {"name": "r²SCAN on a slab", "program": "dft", "known_error": "In our r²SCAN tests, work functions were 0.2 eV too low on average and up to 0.7 (37 faces of 16 crystals), and five elements' mean surface energies within 21% of measurement; compounds' are untested."}, "notes": ["The surface stress is rough: in our test on one face of a metal, it went from 0.8 to 1.9 N/m with the mesh and the thickness.", "The cut leaves half of one plane on each side, and a face that ends in a whole plane can have very different values.", "The cut breaks 18.3 Ba–Ga (3.50 to 3.77 Å), 10.6 Ba–Ba (3.76 to 4.46 Å), 6.1 Ba–Sn (3.50 to 4.15 Å) and 3.0 Ga–Ga (2.67 Å) bonds per nm², for the two new faces together.", "The slab's two sides differ, so its energy and stress are their means, and any pair of numbers is in the order of the terminations.", "The slab is bare and stoichiometric. A learned potential (PET-OMat) chose its cut and starting positions, from which r²SCAN relaxed it, with its middle held. A reconstruction may have been missed, and no other thickness was tried.", "The values leave out spin–orbit coupling."], "structure": {"cell": {"a": 6.06, "c": 10.848}, "sites": [["Ba", "1a", 0, 0, 0], ["Ba", "2h", "1/3", "2/3", 0.3316], ["Ba", "2i", "2/3", "1/3", 0.2055], ["Ga", "2g", 0, 0, 0.3352], ["Ga", "3k", 0.8133, 0.1867, 0.5], ["Sn", "1c", "1/3", "2/3", 0]], "relaxed_in": "r²SCAN", "starting_structure": "a calculated one from the Materials Project", "slab": {"atoms": 22, "thickness_A": 10.5, "surface_cell": {"a": 6.06, "b": 10.85, "gamma": 90.0}}}, "values": {"mean_surface_energy_J_per_m2": 0.67, "work_function_eV": [1.98, 2.17], "mean_tensile_surface_stress_averaged_over_directions_N_per_m": 0.3, "outer_atoms_move_out_from_slab_middle_A": [{"Ba": -0.1}, {"Ba": -0.43}]}, "ground_state": {"method": "r²SCAN", "program": "dft", "energy_above_hull_meV_per_atom": 10, "magnetic_order": "none"}, "notes_on_the_results": {"notes": ["Another cut of this face gives 0.66 J/m², as the mean of its two sides."]}, "run_times": {"this_property": ["The learned potential PET-OMat, first guess at the structure, which DFT may not use (11 atoms): 8 s on 4 vCPUs (Intel Xeon).", "The learned potential PET-OMat, screening and relaxations of candidate slabs, 3 runs (at most 112 atoms): from 95 s (1 face) to 6.7 min (12 faces) on 16 vCPUs (AMD EPYC), summing to 9.9 min.", "r²SCAN relaxation in a fixed cell, 6 runs (cell with vacuum): from 13 s (11 atoms, 36 k-points, 4 steps) to 5.5 min (66 atoms, 9 k-points, 8 steps) on 16 vCPUs (AMD EPYC), summing to 10 min.", "r²SCAN single point, 3 runs (11 atoms): from 34 s (81 k-points, cell with vacuum) to 2.3 min (585 k-points) on 4 vCPUs (AMD EPYC), summing to 3.5 min.", "r²SCAN single point, 8 runs: from 33 s (22 atoms, 45 k-points, cell with vacuum) to 4.7 min (66 atoms, 25 k-points, cell with vacuum) on 16 vCPUs (AMD EPYC), summing to 13 min.", "Together these used 9.0 vCPU-hours.", "These runs were for 6 cuts of its faces together."]}}